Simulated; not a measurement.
{"formula": "Ba3PtAg", "space_group": "Cmmm", "property": "electric field gradients and quadrupole couplings", "method": {"name": "r²SCAN", "program": "dft", "known_error": "These runs use's own PAW data, which differ from the ground state's."}, "notes": ["The gradients are for atoms at rest. Vzz is the tensor's principal value of largest size. A coupling is the size of eQVzz/h, for the isotope's tabulated quadrupole moment Q (Stone, IAEA, INDC(NDS)-0833, 2021). A site's number counts its element's sites in the structure's order.", "Spin–orbit coupling is left out, which can move the gradients at and beside Pt. In our tests it moved some heavy elements' by next to nothing, and Bi's in Bi₂Se₃ by over half.", "We haven't compared a gradient at Pt with measurement, so the known error doesn't cover it."], "caution": "Some of these results are doubtful; see the notes after them.", "values": {"sites": {"Ba1": {"Vzz_1e21_V_per_m2": 3.68, "asymmetry": 0.49, "isotope": "137Ba", "quadrupole_coupling_size_MHz": 21.0, "highest_NQR_line_MHz": 10.9}, "Ba2": {"Vzz_1e21_V_per_m2": 5.2, "asymmetry": 0.66, "isotope": "137Ba", "quadrupole_coupling_size_MHz": 29.7, "highest_NQR_line_MHz": 15.9}, "Pt": {"Vzz_1e21_V_per_m2": -9.13, "asymmetry": 0.98}, "Ag1": {"Vzz_1e21_V_per_m2": -2.3, "asymmetry": 0.77}, "Ag2": {"Vzz_1e21_V_per_m2": -8.89, "asymmetry": 0.18}}}, "structure": {"cell": {"a": 11.291, "b": 15.827, "c": 4.557}, "sites": [["Ba", "4i", 0, 0.3412, 0], ["Ba", "8q", 0.1855, 0.1257, 0.5], ["Pt", "4e", 0.25, 0.25, 0], ["Ag", "2a", 0, 0, 0], ["Ag", "2c", 0.5, 0, 0.5]], "relaxed_in": "r²SCAN", "starting_structure": "a calculated one from the Alexandria database"}, "ground_state": {"method": "r²SCAN", "program": "dft", "energy_above_hull_meV_per_atom": 66, "magnetic_order": "none"}, "notes_on_the_results": {"notes": ["By Löwdin's projections in the DFT code, Pt's d orbitals hold 9.19 electrons, and dxy + dx²−y² − (dxz + dyz)/2 − dz² is −0.02, with z along the axis of Vzz. These counts move charge from anions to cations, so they compare only between sites with like neighbours, and to about 0.03 electron. A positive imbalance makes Vzz more positive, but uneven p orbitals, which aren't counted, often outweigh it.", "The gradient at Pt is what is left of large parts that cancel.", "At Ba1, Ba2, Ag1 and Ag2, a coarser mesh of k-points may change the gradient by up to a quarter, or by 0.04 × 10²¹ V/m² where it is small.", "Where the asymmetry is near 1, Vzz's sign and axis say little."]}, "run_times": {"this_property": ["r²SCAN single point with electric field gradients (10 atoms, 1,056 k-points): 4.5 min on 4 vCPUs (Intel Xeon).", "r²SCAN single point with electric field gradients on a coarser k-mesh as a check (10 atoms, 480 k-points): 1.8 min on 4 vCPUs (Intel Xeon).", "r²SCAN single point (10 atoms, 275 k-points): 18 s on 16 vCPUs (AMD EPYC).", "Together these used 30 vCPU-minutes."]}}